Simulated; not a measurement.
{"formula": "Ca2Ir2O7", "space_group": "Fd-3m", "property": "phonon spectrum", "method": {"name": "harmonic phonons by finite displacements in r²SCAN", "program": "The DFT code for the forces and phonopy 4.13 for the interpolation, with our own scripts for the force constants and sums", "known_error": "Our tests against measurement had no spectrum whose electrons changed their state."}, "notes": ["The values leave out spin–orbit coupling.", "The remaining notes are on the crystal's structure and ground state.", "Without a U, r²SCAN can turn an insulating oxide or halide with moments into a metal.", "r²SCAN can give a metal moments that are too large, or that the real one lacks, and can choose the wrong order."], "caution": "Some of these results are doubtful; see the notes after them.", "structure": {"origin_choice": 2, "cell": {"a": 10.189}, "sites": [["Ca", "16c", 0, 0, 0], ["Ir", "16d", 0.5, 0.5, 0.5], ["O", "8a", 0.125, 0.125, 0.125], ["O", "48f", 0.4279, 0.125, 0.125]], "relaxed_in": "r²SCAN", "starting_structure": "a calculated one from the Alexandria database"}, "values": {"has_imaginary_modes": null, "highest_frequency_cm-1": null, "mean_frequency_cm-1": null, "zero_point_energy_meV_per_atom": null, "vibrational_entropy_J_per_K_mol_atoms": null, "isochoric_heat_capacity_J_per_K_mol_atoms": null}, "ground_state": {"method": "r²SCAN", "program": "dft", "energy_above_hull_meV_per_atom": 0, "magnetic_order": "ferromagnetic"}, "notes_on_the_results": {"notes": ["The spectrum isn't settled, since shifts of the atoms by about 0.003 Å changed the energy or the moments by more than harmonic forces allow.", "So the following numbers, which the forces give all the same, don't count as values. They may be far off, and show neither that the crystal is stable nor that it would distort. They were found by frozen waves at 3 distinct wavevectors, interpolated by phonopy from a superlattice that is at least 14 Å across. The lowest mode is 275i cm⁻¹ at L.", "At Γ the optical modes are at 119 (×3), 122 (×2), 125 (×3), 149 (×3), 162 (×3), 183 (×3), 206 (×2), 221 (×3), 253, 271 (×3), 301 (×3), 308 (×2), 352, 358 (×3), 397 (×3), 408 (×3), 440, 442 (×2), 456 (×3), 471, 474 (×3), 631 (×3), 656 (×3), 682 (×3) and 691 (×3) cm⁻¹. The whole spectrum's top is 705 cm⁻¹.", "On the zone's boundary, where a wave doubles the cell, the lowest mode at each point is 275i cm⁻¹ at L and 200i cm⁻¹ at X.", "With every imaginary mode, which is 3.4% of all, taken as a real one of the same size, the sums over the zone give a mean frequency of 339 cm⁻¹, a zero-point energy of 63.1 meV per atom, and at 298 K an entropy of 20.3 and a heat capacity of 19.5 J/(K·mol of atoms). The lowest gap in the spectrum runs from 500 to 616 cm⁻¹.", "The remaining notes are on the crystal's structure and ground state.", "The moments vanish in a run with spin–orbit coupling, so the magnetic order that is given may exist only without it."]}, "run_times": {"this_property": ["r²SCAN single point, 20 runs (spin-polarised): from 12 s (22 atoms, 8×8×8 k-mesh) to 31 min (44 atoms, 256 k-points) on 16 vCPUs, summing to 4.8 h.", "phonopy, phonon spectrum and thermal properties from given force constants (22 atoms): 3 s on 4 vCPUs (Intel Xeon).", "Together these used 76 vCPU-hours."]}}